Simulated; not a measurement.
{"formula": "C20H30N2O6P2", "space_group": "P-1", "property": "electric field gradients and quadrupole couplings", "method": {"name": "r²SCAN+rVV10", "program": "dft", "known_error": "In our tests on 74 crystals, 83 quadrupole couplings of various elements lay typically 10% from the measured ones, and within 25% four times in five, though small ones can be far off."}, "notes": ["The gradients are for atoms at rest. Vzz is the tensor's principal value of largest size. A coupling is the size of eQVzz/h, for the isotope's tabulated quadrupole moment Q (Stone, IAEA, INDC(NDS)-0833, 2021). A site's number counts its element's sites in the structure's order.", "Our tests had no ²H, and no ¹⁴N in a molecule. Where water or a CH₃, NH₃ or NH₄ group turns, a measured coupling is an average, and can be far smaller.", "The remaining notes are on the crystal's structure and ground state.", "In a crystal of molecules, the gap in r²SCAN+rVV10 was typically 35 to 45% narrower than by G₀W₀ in our tests."], "caution": "Some of these results are doubtful; see the notes after them.", "values": {"sites": {"C1": {"Vzz_1e21_V_per_m2": 5.31, "asymmetry": 0.11}, "C2": {"Vzz_1e21_V_per_m2": 3.17, "asymmetry": 0.6}, "C3": {"Vzz_1e21_V_per_m2": 2.88, "asymmetry": 0.1}, "C4": {"Vzz_1e21_V_per_m2": 0.75, "asymmetry": 0.35}, "C5": {"Vzz_1e21_V_per_m2": 3.41, "asymmetry": 0.44}, "C6": {"Vzz_1e21_V_per_m2": 0.74, "asymmetry": 0.3}, "C7": {"Vzz_1e21_V_per_m2": -0.77, "asymmetry": 0.99}, "C8": {"Vzz_1e21_V_per_m2": 5.21, "asymmetry": 0.08}, "C9": {"Vzz_1e21_V_per_m2": 2.69, "asymmetry": 0.44}, "C10": {"Vzz_1e21_V_per_m2": 2.76, "asymmetry": 0.01}, "H1": {"Vzz_1e21_V_per_m2": 2.69, "asymmetry": 0.07, "isotope": "2H", "quadrupole_coupling_size_MHz": 0.186, "highest_NQR_line_MHz": 0.143}, "H2": {"Vzz_1e21_V_per_m2": 2.77, "asymmetry": 0.08, "isotope": "2H", "quadrupole_coupling_size_MHz": 0.191, "highest_NQR_line_MHz": 0.147}, "H3": {"Vzz_1e21_V_per_m2": 2.66, "asymmetry": 0.07, "isotope": "2H", "quadrupole_coupling_size_MHz": 0.184, "highest_NQR_line_MHz": 0.141}, "H4": {"Vzz_1e21_V_per_m2": 2.66, "asymmetry": 0.11, "isotope": "2H", "quadrupole_coupling_size_MHz": 0.184, "highest_NQR_line_MHz": 0.143}, "H5": {"Vzz_1e21_V_per_m2": 2.8, "asymmetry": 0.02, "isotope": "2H", "quadrupole_coupling_size_MHz": 0.193, "highest_NQR_line_MHz": 0.146}, "H6": {"Vzz_1e21_V_per_m2": 2.8, "asymmetry": 0.03, "isotope": "2H", "quadrupole_coupling_size_MHz": 0.193, "highest_NQR_line_MHz": 0.146}, "H7": {"Vzz_1e21_V_per_m2": 2.68, "asymmetry": 0.04, "isotope": "2H", "quadrupole_coupling_size_MHz": 0.185, "highest_NQR_line_MHz": 0.141}, "H8": {"Vzz_1e21_V_per_m2": 2.79, "asymmetry": 0.03, "isotope": "2H", "quadrupole_coupling_size_MHz": 0.193, "highest_NQR_line_MHz": 0.146}, "H9": {"Vzz_1e21_V_per_m2": 2.83, "asymmetry": 0.03, "isotope": "2H", "quadrupole_coupling_size_MHz": 0.196, "highest_NQR_line_MHz": 0.148}, "H10": {"Vzz_1e21_V_per_m2": 2.8, "asymmetry": 0.03, "isotope": "2H", "quadrupole_coupling_size_MHz": 0.194, "highest_NQR_line_MHz": 0.147}, "H11": {"Vzz_1e21_V_per_m2": 2.58, "asymmetry": 0.09, "isotope": "2H", "quadrupole_coupling_size_MHz": 0.178, "highest_NQR_line_MHz": 0.138}, "H12": {"Vzz_1e21_V_per_m2": 2.8, "asymmetry": 0.03, "isotope": "2H", "quadrupole_coupling_size_MHz": 0.194, "highest_NQR_line_MHz": 0.147}, "H13": {"Vzz_1e21_V_per_m2": 2.71, "asymmetry": 0.08, "isotope": "2H", "quadrupole_coupling_size_MHz": 0.188, "highest_NQR_line_MHz": 0.144}, "H14": {"Vzz_1e21_V_per_m2": 2.53, "asymmetry": 0.03, "isotope": "2H", "quadrupole_coupling_size_MHz": 0.175, "highest_NQR_line_MHz": 0.133}, "H15": {"Vzz_1e21_V_per_m2": 2.89, "asymmetry": 0.04, "isotope": "2H", "quadrupole_coupling_size_MHz": 0.2, "highest_NQR_line_MHz": 0.152}, "P": {"Vzz_1e21_V_per_m2": -5.3, "asymmetry": 0.76}, "O1": {"Vzz_1e21_V_per_m2": 15.0, "asymmetry": 0.69, "isotope": "17O", "quadrupole_coupling_size_MHz": 9.28, "highest_NQR_line_MHz": 2.59}, "O2": {"Vzz_1e21_V_per_m2": 6.68, "asymmetry": 0.07, "isotope": "17O", "quadrupole_coupling_size_MHz": 4.13, "highest_NQR_line_MHz": 1.24}, "O3": {"Vzz_1e21_V_per_m2": 15.2, "asymmetry": 0.61, "isotope": "17O", "quadrupole_coupling_size_MHz": 9.41, "highest_NQR_line_MHz": 2.65}, "N": {"Vzz_1e21_V_per_m2": -9.55, "asymmetry": 0.25, "Vzz_axis": "at 58° to its shortest bond (to C)", "isotope": "14N", "quadrupole_coupling_size_MHz": 4.72, "highest_NQR_line_MHz": 3.84}}}, "structure": {"cell": {"a": 7.244, "b": 8.343, "c": 9.474, "alpha": 95.02, "beta": 96.85, "gamma": 106.81}, "sites": [["C", "2i", 0.0016, 0.195, 0.2286], ["C", "2i", 0.0834, 0.8711, 0.3791], ["C", "2i", 0.0916, 0.7682, 0.2583], ["C", "2i", 0.1552, 0.9184, 0.8861], ["C", "2i", 0.2724, 0.7547, 0.2327], ["C", "2i", 0.2679, 0.5227, 0.5884], ["C", "2i", 0.2891, 0.6417, 0.1065], ["C", "2i", 0.3885, 0.5722, 0.7349], ["C", "2i", 0.4142, 0.9495, 0.4476], ["C", "2i", 0.4362, 0.8482, 0.3293], ["H", "2i", 0.0497, 0.7955, 0.6682], ["H", "2i", 0.0401, 0.2979, 0.8158], ["H", "2i", 0.0555, 0.1153, 0.598], ["H", "2i", 0.1289, 0.1496, 0.2431], ["H", "2i", 0.1057, 0.9151, 0.9905], ["H", "2i", 0.1193, 0.5238, 0.5971], ["H", "2i", 0.1759, 0.6322, 0.016], ["H", "2i", 0.19, 0.0488, 0.8633], ["H", "2i", 0.2889, 0.8822, 0.893], ["H", "2i", 0.2629, 0.3961, 0.5439], ["H", "2i", 0.3286, 0.4877, 0.8112], ["H", "2i", 0.3277, 0.6099, 0.5143], ["H", "2i", 0.4014, 0.7014, 0.7782], ["H", "2i", 0.4311, 0.6866, 0.07], ["H", "2i", 0.4194, 0.1565, 0.6853], ["P", "2i", 0.2684, 0.4282, 0.1383], ["O", "2i", 0.0636, 0.3678, 0.1921], ["O", "2i", 0.2931, 0.3241, 0.0116], ["O", "2i", 0.4158, 0.4353, 0.278], ["N", "2i", 0.2396, 0.9601, 0.4727]], "relaxed_in": "r²SCAN+rVV10", "starting_structure": "a measured one from the Crystallography Open Database"}, "ground_state": {"method": "r²SCAN+rVV10", "program": "dft", "energy_above_hull_meV_per_atom": 168, "magnetic_order": "none"}, "notes_on_the_results": {"notes": ["By Löwdin's projections, N's p orbital along the axis of Vzz holds 1.61 electrons, and the two across it 1.15 each on average. These counts move charge from anions to cations, so they compare only between sites with like neighbours, and to about 0.03 electron. In our tests such counts followed large changes of a gradient, but not always those of about 10%.", "Where the asymmetry is near 1, Vzz's sign and axis say little.", "The remaining notes are on the crystal's structure and ground state.", "Its volume ends 5% smaller than in the measured structure from which it began. The calculation leaves out thermal and zero-point expansion."]}, "run_times": {"this_property": ["r²SCAN+rVV10 single point with electric field gradients (60 atoms, 75 k-points): 22 s on 16 vCPUs (AMD EPYC).", "r²SCAN+rVV10 single point (60 atoms, 75 k-points): 45 s on 16 vCPUs (AMD EPYC).", "Together these used 18 vCPU-minutes."]}}